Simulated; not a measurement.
{"formula": "La", "space_group": "P6_3/mmc", "property": "the elastic constants, and the bulk, shear and Young's moduli", "method": {"name": "small strains, starting from the crystal as relaxed in LAK", "program": "VASP 6.6.1", "run_in": "LAK", "as_run": ["VASP strained the relaxed crystal, in LAK."], "in_general": "The cell is strained slightly along each independent direction, its atoms are relaxed, and the elastic constants are read from the stresses, in the ground state's own method and magnetic order. The moduli are Hill's means for a dense polycrystal at 0 K. They say how a perfect crystal gives at first, and nothing of when it yields or breaks. Our DFT code, VASP or ABINIT gives the forces and stresses, and our own scripts fit the constants to them. Outside our DFT code they also relax the atoms, and they correct VASP's stress for its cutoff."}, "notes": ["VASP strained the relaxed crystal, in LAK."], "structure": {"cell": {"a": 3.917, "c": 12.924}, "sites": [["La", "2a", 0, 0, 0], ["La", "2c", "1/3", "2/3", 0.25]], "relaxed_in": "LAK", "starting_structure": "a measured one from the Crystallography Open Database"}, "values": {"bulk_modulus_in_GPa": 24, "shear_modulus_in_GPa": 14, "Young's_modulus_in_GPa": 34}, "notes_on_the_results": {"notes": ["Elastic constants in GPa (atoms relaxed under strains of about 2%, x along a and y in the plane of a and b): C₁₁ = 45.5, C₁₂ = 19.4, C₁₃ = 10.5, C₃₃ = 48.1, C₄₄ = 11.6.", "A polycrystal, by Hill's mean: bulk modulus 24.4 GPa, shear modulus 13.6 GPa, Young's modulus 34.3 GPa, Poisson's ratio 0.27."]}, "run_times": {"this_calculation": ["The learned potential PET-OMat, finite-difference Hessian to precondition DFT's relaxation, 5 runs (4 atoms): 1 to 11 s each on 4 vCPUs (AMD EPYC), summing to 25 s.", "VASP, LAK relaxation in a fixed cell for the elastic constants, 3 runs (4 atoms, 2,166 k-points, spin-polarised, 1 step): 8.6 to 11 min each on 16 vCPUs, summing to 29 min.", "VASP, LAK relaxation in a fixed cell for the elastic constants, 2 runs (4 atoms, 2,166 k-points, spin-polarised, 3 steps): 41 to 66 min each on 32 vCPUs (AMD EPYC).", "Together these used 65 vCPU-hours."]}}